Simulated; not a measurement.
{"formula": "GaNb4S8", "space_group": "F-43m", "property": "relaxed structure and ground state", "method": {"name": "r²SCAN0", "program": "dft", "in_general": "The crystal is relaxed with density functional theory in a plane-wave PAW code, using r²SCAN0, a hybrid of r²SCAN with a quarter of exact exchange, with spin. DFT starts from a learned potential's guess (PET-MAD or PET-OMat) where that lies near the starting structure, and from the starting structure too where the guess goes far. A few collinear magnetic orders are tried wherever a moment survives, and the relaxation keeps the starting symmetry unless such an order lowers it. All this is at 0 K, for perfectly ordered crystals, without zero-point energy, spin–orbit coupling, a Hubbard U or long-range dispersion forces. Here r²SCAN relaxes each crystal first and searches its magnetic orders. r²SCAN0 then relaxes it again on a coarser k-mesh, and its energy is corrected to the usual mesh by the change that r²SCAN shows between the two. In HSE06, where we tested it, that leaves an error of about 2 meV per atom in an insulator, and up to 20 in a metal. Where both functionals give a crystal no moments and a gap of over 0.15 eV, and r²SCAN shows that the coarser mesh displaces its structure, that is corrected in the same way."}, "caution": "Some of these results are doubtful; see the notes after them.", "structure": {"cell": {"a": 10.034}, "sites": [["Ga", "4a", 0, 0, 0], ["Nb", "16e", 0.3944, 0.3944, 0.3944], ["S", "16e", 0.1324, 0.1324, 0.1324], ["S", "16e", 0.6326, 0.6326, 0.6326]], "relaxed_in": "r²SCAN0", "starting_structure": "a measured one from the Crystallography Open Database", "before_relaxation": {"space_group": "F-43m", "cell": {"a": 9.985}, "sites": [["Ga", "4a", 0, 0, 0], ["Nb", "16e", 0.3946, 0.3946, 0.3946], ["S", "16e", 0.1329, 0.1329, 0.1329], ["S", "16e", 0.6328, 0.6328, 0.6328]]}}, "values": {"volume_Å3_per_atom": 19.43, "density_g_per_cm3": 4.59, "formation_energy_eV_per_atom": -1.284, "band_gap_eV": 1.08, "least_direct_gap_eV": 2.17, "magnetic_order": "ferromagnetic", "net_spin_moment_μB_per_formula_unit": 5.0, "largest_atomic_spin_moment_μB": 0.78}, "measured": ["Measured at 293 K: a = 9.985 Å (Pocha et al., Journal of the American Chemical Society, 2005; COD 4100183). The relaxed volume is 1.5% larger. In the measured cell, the relaxed fractional coordinates put every atom within 0.01 Å of its measured place."], "notes_on_the_results": {"notes": ["Relaxed GaNb₄S₈: space group F-43m, 13 atoms in the primitive cell, 19.43 Å³ per atom, 4.59 g/cm³", "Neighbours: Ga has 4 S at 2.30 Å [GaS₄ tetrahedron]. Nb has 6 S (3 at 2.42 and 3 at 2.66 Å) and 3 Nb at 3.00 Å [NbS₆ octahedron, angles 78 to 102°]. S1 has 1 Ga at 2.30 Å and 3 Nb at 2.66 Å. S2 has 3 Nb at 2.42 Å.", "Formation energy: −1.284 eV per atom, from α-Ga (space group Cmce), bcc Nb (space group Im-3m) and orthorhombic S₈ (space group Fddd).", "Magnetism: ferromagnetic, with a net moment of 5.00 μB per formula unit (μ₀M = 0.231 T). The moments within atomic spheres, whose radii are about 0.4 of each atom's shortest bond and so grow with it, are Nb 0.78, S2 −0.03 μB. r²SCAN gives smaller moments or none. These came from a start with parallel high spins in r²SCAN0, which ended 27 meV per atom below its run from r²SCAN's state, before any atom moved. Opposed spins of that size weren't tried, so they may lie lower. r²SCAN ranked the orders without a gap, which changes the couplings, so an order that wasn't tried in r²SCAN0 may lie lower. r²SCAN0 didn't give both parallel and opposed spins in states that can be compared, so no energy between orders is given.", "The d or f electrons can settle in several states. Started from orbitals that a U had ordered, they end 27 meV per atom lower than from the usual start, before r²SCAN0 moves any atom, and that state is given. The U itself isn't in the result.", "r²SCAN0 began from r²SCAN's result, and ran on a coarser k-mesh. r²SCAN makes this crystal a metal, unlike r²SCAN0, so it can't correct the energy for that mesh, which may leave it off by a few meV per atom.", "r²SCAN had relaxed the crystal to 19.42 Å³ per atom.", "Band gap (r²SCAN0): 1.08 eV, from the top of the valence bands at X in the majority spin to the bottom of the conduction bands at Γ in the other. The least direct gap within one spin is 2.17 eV, at W. On this structure r²SCAN has no gap."]}, "run_times": {"this_calculation": ["r²SCAN single point, 14 runs (13 atoms): from 6 s (128 k-points, light settings) to 45 s (7×7×7 k-mesh, spin-polarised) on 4 vCPUs, summing to 4.3 min.", "r²SCAN single point, 3 runs (26 atoms, 64 k-points, spin-polarised, light settings): 10 to 16 s each on 16 vCPUs (AMD EPYC), summing to 42 s.", "r²SCAN relaxation (13 atoms, 6×6×6 k-mesh, 4 steps): 9 s on 16 vCPUs (AMD EPYC).", "r²SCAN0 single point, 6 runs (13 atoms, 4×4×4 k-mesh): from 48 s to 1.7 min (spin-polarised) on 16 vCPUs, summing to 6.6 min.", "PBEsol+U single point, 2 runs (13 atoms, 2×2×2 k-mesh, spin-polarised): 5 s each on 4 vCPUs.", "r²SCAN0 relaxation, 2 runs (13 atoms, 4×4×4 k-mesh): 2.4 min (6 steps) and 3.8 min (spin-polarised, 5 steps) on 16 vCPUs (AMD EPYC).", "r²SCAN single point with band energies, 2 runs (13 atoms, 7×7×7 k-mesh, spin-polarised): 10 s (bands at 9 k-points) and 21 s (bands at 45 k-points) on 16 vCPUs (AMD EPYC).", "r²SCAN0 single point with band energies (13 atoms, 4×4×4 k-mesh, bands at 2 k-points, spin-polarised): 2.0 min on 16 vCPUs (AMD EPYC).", "Together these used 4.6 vCPU-hours."]}}